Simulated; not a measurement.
{"formula": "CuMn2GeS4", "space_group": "I-42m", "property": "lattice thermal conductivity", "of": {"temperature_K": 600}, "method": {"name": "the phonons' Boltzmann equation with three-phonon, four-phonon and isotope scattering but none by electrons or spins, and wave-like tunnelling between branches, on forces from r²SCAN", "program": "The DFT code, phono3py 4.13 and FourPhonon 1.3, with our own scripts for the force constants", "known_error": "In our tests near 300 K, some in PBEsol, crystals that were too anharmonic for this method or had imaginary modes came out at 0.3 to 4 times the measured value."}, "notes": ["The crystal is taken as perfectly ordered, and any mixing of its elements on one kind of site, as in a solid solution, would usually lower the conductivity, and greatly if their masses differ widely.", "The supercells' electrons are smeared by 0.2 eV, which weakens any anomaly that comes from the Fermi surface.", "Wavevectors q are in the reciprocal axes of the conventional cell.", "The remaining notes are on the crystal's structure and ground state.", "r²SCAN can give a metal moments that are too large, or that the real one lacks, and can choose the wrong order."], "caution": "Some of these results are doubtful; see the notes after them.", "structure": {"cell": {"a": 5.459, "c": 11.101}, "sites": [["Cu", "2a", 0, 0, 0], ["Mn", "4d", 0, 0.5, 0.25], ["Ge", "2b", 0, 0, 0.5], ["S", "8i", 0.2435, 0.2435, 0.1219]], "relaxed_in": "r²SCAN", "starting_structure": "a calculated one from the Open Quantum Materials Database"}, "values": {"conductivity_W_per_m_K": null}, "ground_state": {"method": "r²SCAN", "program": "dft", "energy_above_hull_meV_per_atom": 105, "magnetic_order": "ferromagnetic", "kind_of_order_is_decided_in_this_method": false}, "notes_on_the_results": {"notes": ["The conductivity isn't settled, since in displacements as large as thermal motion's at 600 K the cubic forces are 34.9% of the harmonic ones, and we trust force constants of the lattice at rest only up to 30%. The fitted force constants give no imaginary phonon.", "Its phonons' widths are on average 8.5% of their frequencies, where we trust this perturbation theory only up to 8%. The solution itself came to 1.30 W/(m K), as a mean over directions. That and the figures below may be far off, and count as no values. In our tests, crystals that were too anharmonic mostly came out at 0.4 to 0.9 times their measured conductivities, but CuI at 4 times. The force constants were fitted to the forces in 140 randomly displaced supercells, without the long-range forces of Born charges, which need a gap.", "By direction, the solution came to 1.31 W/(m K) in the plane of a and b, and 1.27 along c.", "The forces are those of the ferromagnetic state that was calculated, at 0 K. Heat that the spins carry is left out, and so is their scattering of phonons. That scattering would lower the lattice's part, above all where the spins are disordered. In r²SCAN the crystal has no gap, or one of under 0.1 eV. Heat that electrons carry, which is most of a good metal's, is left out, and so is their scattering of phonons. In our test, InAs, InSb and black phosphorus, whose calculated gaps are under 0.1 eV, came within 13% of their measured conductivities. Cu, TiC and θ-TaN came within 15% of the lattice's part in published calculations that have that scattering, but W was 4 times as high. Al was about 2 to 3.5 times as high as published even without it. TiN, HfN, TaC and NbC, which were checked for their high values, were 4 to 9 times as high as published lattice parts.", "The heat capacity is 1.96 MJ/(m³ K). In displacements as large as classical thermal motion's, the cubic forces are 35% of the harmonic ones. The strongest bonds set that figure, which says little of a loosely held atom. Over all the modes, most of which carry little heat, the phonons' widths are on average 8.5% of their frequencies. Four-phonon collisions make 20% of the scattering of those that carry the heat.", "Half of the heat is carried by phonons below 45 cm⁻¹, and nine tenths below 112, in a spectrum that reaches 313. Half is carried by free paths of over 9.2 nm, in modes that hold 0.93% of the heat capacity. Half is carried by phonons that are faster than 2.0 km/s, and half by those that live longer than 4.0 ps. These medians follow whichever modes still carry the heat, so more scattering can raise them.", "By frequency, in steps of 20 cm⁻¹ from zero, the shares of the heat are 12, 35, 23, 11, 7, 5 and 3%, with 5% above 140. By branch, counted from the lowest at each wavevector, the first 6 carry 22, 20, 33, 2, 3 and 2%, and the other 18 together 18%.", "These are the 8 modes with the largest shares of the heat on this mesh of 1,210 wavevectors, each with its number of equivalent wavevectors, its frequency, speed and lifetime, and their joint share: branch 3 at q = (1/11, 0, 0), ×4, 24 cm⁻¹, 4.3 km/s, 28 ps, 7.8%; branch 3 at q = (0, 0, 1/5), ×2, 29 cm⁻¹, 4.7 km/s, 30 ps, 5.4%; branch 3 at q = (1/11, 0, 1/5), ×8, 39 cm⁻¹, 4.5 km/s, 7.7 ps, 4.2%; branch 1 at q = (1/11, 0, 1/5), ×8, 16 cm⁻¹, 1.9 km/s, 31 ps, 2.9%; branch 3 at q = (1/11, 1/11, 0), ×4, 36 cm⁻¹, 4.4 km/s, 10 ps, 2.5%; branch 3 at q = (1/11, 1/11, 1/5), ×8, 46 cm⁻¹, 4.5 km/s, 5.0 ps, 2.4%; branch 3 at q = (2/11, 0, 0), ×4, 48 cm⁻¹, 4.1 km/s, 9.1 ps, 1.7%; branch 3 at q = (2/11, 1/11, 0), ×8, 54 cm⁻¹, 4.0 km/s, 4.5 ps, 1.5%. The modes nearest Γ also stand for the longer waves that the mesh misses, so their shares, and those of the lowest frequencies, depend on the mesh. The four-phonon rates are sampled at random, so the lifetime and share of a mode that is scattered mostly that way can be far off.", "It would be 21% higher without four-phonon scattering, the same with one isotope of each element, and the same by relaxation times, which treat every collision as resisting the flow. Tunnelling between modes gives 23% of it, or 0.30 W/(m K), which is left out of the shares of the heat above. Our own correction for the longest sound waves, which phono3py's mesh samples poorly, gives 10% of the conductivity. In grains of 100 nm, whose walls scatter every phonon, it is 1.10 W/(m K), or 85% as much. That includes 0.30 W/(m K) of tunnelling, which was calculated again with the walls' scattering added to the modes' widths. Of the heat in those grains, tunnelling aside, half is carried below 50 cm⁻¹ and nine tenths below 120, and the lowest three branches carry 70%. With tunnelling, the conductivity within such a grain is 1.13 W/(m K) along a, 1.13 along b and 1.05 along c. Tunnelling isn't calculated again for the mean values without four-phonon scattering and with one isotope of each element, but is held at 0.30 W/(m K).", "By the fitted force constants, the lowest optical mode at Γ is 79 cm⁻¹, moving the atoms mostly perpendicular to c, with 43% of its kinetic energy on Cu, 35% on Mn and 20% on S; and the lowest mode of the waves that double the cell, at the zone-boundary point q = (0, 0, 1), is 46 cm⁻¹, moving the atoms mostly perpendicular to c, with 55% of its kinetic energy on Mn and 40% on S. A mode can be low because its atoms are heavy, so these shares needn't show which atom is held most loosely.", "At 600 K its phonons are strongly damped. Heat then also shifts their frequencies, which is left out, and can change the value by a third or more.", "A separate calculation of its harmonic spectrum, by frozen waves, found no imaginary mode at its own wavevectors.", "The remaining notes are on the crystal's structure and ground state.", "The magnetic order is undecided, since the lowest states are too close to rank with confidence.", "The ground state's bands, in r²SCAN, touch or overlap only slightly, and that functional can close a real gap."]}, "run_times": {"this_property": ["Drawing of randomly displaced supercells: 1 s on 4 vCPUs (AMD EPYC).", "r²SCAN single point, 144 runs (spin-polarised): from 14 s (24 atoms, 32 k-points) to 1.9 min (40 atoms, 20 k-points) on 16 vCPUs, summing to 2.0 h.", "phono3py and FourPhonon, phonon Boltzmann transport with three-phonon scattering and randomly sampled four-phonon processes, after a fit of force constants to given forces (8 atoms, 1,210 three-phonon q-points): 2.5 min on 16 vCPUs (Intel Xeon).", "Together these used 33 vCPU-hours."]}}